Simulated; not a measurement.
{"formula": "RuSi", "space_group": "P2_13", "property": "point defect", "of": {"defect": "P on Si's site"}, "method": {"name": "r²SCAN supercell at one k-point, searched from several starting structures in PBEsol, corrected for its size, and set against HSE06's band edges, with the energies of the states that are stable or nearly so from a larger supercell of 160 atoms", "program": "VASP 6.6.1, with our DFT code for the band edges and the permittivity, and pydefect 0.10.1 for the correction", "known_error": "Twenty donors' levels were 0.15 eV from measured ones on average, but the seven deeper than 0.1 eV were 0.4 off and the worst 1.4; formation energies were 0.5 eV off for Schottky and Frenkel pairs, nearly all in halides, and a like calculation of neutral oxygen vacancies was 0.8 eV off; those tests had no larger supercell."}, "notes": ["Only the nearest neighbours are listed, so longer bonds may be left out.", "The remaining notes are on the crystal's structure and ground state.", "In an intermetallic compound, boride, carbide or silicide of a transition metal, the gap in r²SCAN can be too wide as well as too narrow."], "caution": "Some of these results are doubtful; see the notes after them.", "values": {"host_band_gap_eV": 0.74, "stable_charges": [1, 0], "further_charges_may_be_stable": true, "transition_levels": [{"charges": "+1/0", "above_valence_band_eV": null, "below_conduction_band_eV": null}], "formation_energy_with_fermi_level_at_valence_band_top_eV": {"+1": 0.13, "0": null}, "formation_energy_with_fermi_level_in_mid_gap_eV": 0.5, "growth_for_these_energies": {"favours_the_defect": "most", "chemical_potentials_from_elements_at_0_K_eV": {"P": -0.76, "Si": -0.77}, "in_equilibrium_with": ["solid Ru₂SiP from our own calculations"]}}, "structure": {"cell": {"a": 4.705}, "sites": [["Ru", "4a", 0.1207, 0.1207, 0.1207], ["Si", "4a", 0.4125, 0.4125, 0.4125]], "relaxed_in": "r²SCAN", "starting_structure": "a calculated one from the Materials Project"}, "ground_state": {"method": "r²SCAN", "program": "our DFT code", "energy_above_hull_meV_per_atom": 0, "magnetic_order": "none"}, "notes_on_the_results": {"notes": ["Charges from +1 to −1 were calculated, in a supercell of 72 atoms whose images lie 10.5 Å apart. There, at one mean-value k-point, away from Γ, VASP relaxed nine defect structures with PBEsol, and then, with r²SCAN, the best at each charge that the defect held. A relaxation stops, often at its first step in the second functional, once it is predicted to gain under 4 meV more in the first or 8 meV in the second, and that gain is counted. One that runs out of steps may have up to 50 meV left. The size correction (after Kumagai and Oba) uses a static permittivity of 46, from our DFT code's perturbation theory with r²SCAN. That functional gives this crystal a direct gap of only 0.40 eV, so the permittivity is a rough one, from a coarse k-mesh that avoids the points of high symmetry.", "Aligned by the mean electrostatic potential, HSE06's valence-band top lies 0.29 eV below r²SCAN's, and its conduction-band bottom 0.16 eV above r²SCAN's, whose gap is 0.29 eV with the supercell's settings. Unless it is said below, a deep level stays put while those edges move, so its depth changes by that edge's shift.", "With r²SCAN, VASP also relaxed the states that are stable or nearly so in a larger supercell, of 160 atoms whose images lie 14.1 Å apart, and corrected them likewise. That changed their energies by +0.01 eV at +1. The results include those changes, while the structures and any other state's energy are the first cell's. Counting from the valence-band top, the first cell alone gave (+1/0) not settled.", "The level (+1/0) isn't settled: at a charge of 0, no state was found that holds its electron, but with a calculated band mass of 20 free-electron masses that would be bound too tightly for a hydrogen-like model. It isn't known whether the defect can turn negative.", "At a charge of +1, it has 7 Ru at 2.33 to 2.72 Å, where Si had 7 Ru at 2.38 to 2.70 Å.", "These further numbers aren't settled. With a calculated band mass of 20 free-electron masses, a hydrogen-like model would bind the electron at a charge of 0 by roughly 0.13 eV, though it doesn't hold for so tight an orbit.", "These numbers aren't settled, and are only for information. With the Fermi level at the valence-band top, the formation energy came out at 0.82 eV or less at a charge of 0. A bound isn't a run's energy, but that of the next charge with a weakly bound carrier added."]}, "run_times": {"this_property": ["Our DFT code, r²SCAN single point (8 atoms, 5×5×5 k-mesh): 2 s on 4 vCPUs (AMD EPYC).", "Our DFT code, HSE06 single point with band energies, 3 runs (8 atoms, 128 k-points): from 31 s (bands at 3 k-points) to 77 s (bands at 10 k-points) on 16 vCPUs (AMD EPYC), summing to 3.0 min.", "Our DFT code, r²SCAN single point with band energies (8 atoms, 250 k-points, bands at 4 k-points): 3 s on 4 vCPUs (AMD EPYC).", "Our DFT code, r²SCAN DFPT permittivity and Born charges with their ground state (8 atoms, 5×5×5 k-mesh): 69 s on 4 vCPUs (AMD EPYC).", "Our DFT code, r²SCAN DFPT Γ-point phonons with their ground state (8 atoms, 5×5×5 k-mesh): 4.8 min on 4 vCPUs (AMD EPYC).", "pydefect, finite-size charge corrections, 9 runs: 2 to 3 s each on 4 vCPUs (AMD EPYC), summing to 19 s.", "Its runs, timed or not, include those on the perfect crystal, and any on an element, but not those behind its hull of competing phases."]}}